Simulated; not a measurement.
{"formula": "NbOI2", "space_group": "C2", "property": "spontaneous polarisation and its reversal", "method": {"name": "r²SCAN+rVV10, by the Berry phase along a path from a relaxed non-polar structure, at 0 K", "program": "The DFT code, with our own scripts for that structure, the path, the branch and the barrier", "known_error": "In our tests on 22 ferroelectric phases, the polarisation at 0 K was typically 28% from the one measured at finite temperature and usually too high, by half or more in all five with barriers under 5 meV per atom. At worst it was 6.6 times the measured one in SrBi₂Ta₂O₉ and 3.5 times in Sn₂P₂S₆, or 1.9 and 2.3 times other published values, which we took up only after seeing those misses. No measurement tests the barrier or the field."}, "notes": ["The polarisation is the change from the reference, a non-polar structure halfway to the reversed crystal, on the one branch that the Berry phase follows over 5 points of a path from there to the crystal, which are interpolated and not relaxed. It is the charge that this route carries, and one that moves other atoms, or turns whole molecules, can give another size or the opposite sign.", "The reference was relaxed with its symmetry held, and is given with its own axes, origin and order of sites.", "The shifts of the crystal's sites run from the reference to the crystal, and are measured from the mean of the O atoms.", "The reference is the top of the path. Another route could be easier.", "The ideal field comes from the path's steepest slope of the energy against the polarisation, with the whole crystal turning over at once. Real crystals switch at far lower fields, by moving the walls between domains, if they don't break down first.", "Of five far references that were found, DFT was given only the two that a learned potential, PET-OMat, chose after relaxing each itself. No value here is the potential's.", "The values leave out spin–orbit coupling."], "caution": "Some of these results are doubtful; see the notes after them.", "structure": {"cell": {"a": 15.341, "b": 3.898, "c": 7.527, "beta": 105.36}, "sites": [["Nb", "4c", 0.0005, 0, 0.2924], ["O", "4c", 0.0008, 0.4703, 0.2877], ["I", "4c", 0.1275, 0.9622, 0.0677], ["I", "4c", 0.1546, 0.9665, 0.5856]], "relaxed_in": "r²SCAN+rVV10", "starting_structure": "a calculated one from the Materials Project"}, "values": {"spontaneous_polarisation_μC_per_cm2": 16.4, "switching_barrier_upper_bound_meV_per_atom": 1.3, "polar_well_depth_upper_bound_meV_per_atom": 1.3, "ideal_switching_field_upper_bound_MV_per_cm": 0.8, "its_components_along_the_axes_μC_per_cm2": {"b": 16.4}, "quanta_between_branches_μC_per_cm2": {"b": 28.8}, "shifts_along_the_polarisation_Å": {"Nb": 0.12, "O": 0.0, "I1": -0.03, "I2": -0.02}, "reference_band_gap_eV": 0.92, "reference_energy_above_the_crystal_meV_per_atom": 1.3, "reference_structure": {"space_group": "C2/m", "cell": {"a": 15.372, "b": 3.865, "c": 7.533, "beta": 105.35}, "sites": [["Nb", "4i", 0.0005, 0, 0.2926], ["O", "4i", 0.4992, 0, 0.7128], ["I", "4i", 0.1275, 0, 0.0677], ["I", "4i", 0.1545, 0, 0.5856]]}}, "ground_state": {"method": "r²SCAN+rVV10", "program": "dft", "energy_above_hull_meV_per_atom": 0, "magnetic_order": "none"}, "notes_on_the_results": {"notes": ["The path has a gap at every point that was calculated.", "The search went on to far references, which take a large shear, or a shift of over 1.2 Å for some atom or 0.56 Å as a root mean square. Their paths' values are printed only for comparison, since a real crystal may well not switch by so long a route.", "A far one, in space group Immm, lies 15.7 meV per atom above the crystal. Its unrelaxed path's barrier is 15.7 meV per atom, and it carries 16.4 μC/cm².", "A far one, in space group Cmmm, lies 23.4 meV per atom above the crystal. Its unrelaxed path's barrier is 23.4 meV per atom, and it carries 16.4 μC/cm².", "The remaining notes are on the crystal's structure and ground state.", "At its size, the gap in r²SCAN+rVV10 is typically 20 to 40% too narrow, by our tests, and can be under half the real one."]}, "run_times": {"this_property": ["r²SCAN+rVV10 relaxation, 5 runs (8 atoms): from 21 s (48 k-points, 7 steps) to 29 s (80 k-points, 4 steps) on 4 vCPUs (AMD EPYC), summing to 2.1 min.", "r²SCAN+rVV10 relaxation, 4 runs (8 atoms): from 8 s (96 k-points, 5 steps) to 9 s (200 k-points, 4 steps) on 16 vCPUs (AMD EPYC), summing to 33 s.", "r²SCAN+rVV10 single point with band energies, 3 runs (8 atoms): from 10 s (96 k-points, bands at 100 k-points) to 23 s (108 k-points, bands at 178 k-points) on 16 vCPUs (AMD EPYC), summing to 45 s.", "r²SCAN+rVV10 single point with band energies, 5 runs (8 atoms): from 13 s (96 k-points, bands at 19 k-points) to 20 s (108 k-points, bands at 11 k-points) on 4 vCPUs (AMD EPYC), summing to 76 s.", "r²SCAN+rVV10 single point with Berry-phase polarisation, 20 runs (8 atoms, 256 k-points): 27 to 82 s each on 16 vCPUs, summing to 13 min.", "r²SCAN+rVV10 single point with Berry-phase polarisation, 2 runs (8 atoms, 256 k-points): 59 to 75 s each on 4 vCPUs (AMD EPYC).", "The learned potential PET-OMat, screening of polarisation-switching paths (8 atoms, 5 paths): 17 s on 4 vCPUs (Intel Xeon).", "Together these used 4.2 vCPU-hours."]}}